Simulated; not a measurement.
{"formula": "IrPtCu2", "space_group": "R-3m", "property": "magnetic ground state among collinear orders", "method": {"name": "r²SCAN", "program": "dft", "known_error": "On metals with no moment on V to Ni or in an f shell in our tests, it told rightly whether a magnet has a net moment or is an antiferromagnet in 4 of 7, gave moments to 7 of 18 that have no magnetic order, and made weak magnets' moments several times too large. Its competing phases and elements may have used any of our builds. Put on one zero, their energies agreed within 0.13 meV per atom in nine of ten, but about one magnetic run in fifty ended in another state."}, "notes": ["The moments are spins alone, and a site's is that within a sphere whose radius is about 0.4 of its atom's shortest bond.", "The values with spin–orbit coupling rest on a further run, with no atom moved and the spins started along c. All the others leave it out."], "caution": "Some of these results are doubtful; see the notes after them.", "values": {"magnetic_order": "ferromagnetic", "kind_of_order_is_decided_in_this_method": false, "net_moment_μB_per_formula_unit": 0.41, "magnetisation_T": 0.089, "site_moments_μB": {"Ir": 0.3, "Cu": 0.04}, "spin_polarisation_at_fermi_level_percent": -27, "with_spin_orbit": {"sizes_of_spin_moments_μB": {"Ir": 0.0}, "net_spin_moment_μB_per_formula_unit": 0.0}, "without_it_on_the_same_k_points": {"sizes_of_spin_moments_μB": {"Ir": 0.26}, "net_spin_moment_μB_per_formula_unit": 0.38}, "list_of_orders": [{"order": "spins opposed in all of the Ir–Ir pairs at 8.65 Å (0.4 μB on Ir)", "energy_meV_per_magnetic_atom": -5.0}, {"order": "parallel spins", "energy_meV_per_magnetic_atom": 0}, {"order": "no moments", "energy_meV_per_magnetic_atom": 0.4}]}, "structure": {"cell": {"a": 2.692, "c": 25.557}, "sites": [["Ir", "3a", 0, 0, 0], ["Pt", "3b", 0, 0, 0.5], ["Cu", "6c", 0, 0, 0.2509]], "relaxed_in": "r²SCAN", "starting_structure": "a calculated one from the Alexandria database"}, "ground_state": {"method": "r²SCAN", "program": "dft", "energy_above_hull_meV_per_atom": 87}, "notes_on_the_results": {"notes": ["By their coarse meshes of k-points, the list's energies can be several meV off.", "The polarisation is averaged over about 0.1 eV, and is negative since it favours the minority spin.", "The magnetic order is undecided, since the lowest states are too close to rank with confidence. One of them has opposed spins and no net moment, and the values are for another. DFT often gives a metal weak moments that the real one lacks, so this one's may not be real.", "This is the lowest state found from five collinear starts. The list's distances and energies, per Ir, are from rougher runs with fewer k-points, on the structure relaxed from parallel spins. With the two compared states relaxed and with the full k-points, the best other state lies 0.6 meV per Ir higher.", "Its states at the Fermi level have no value with spin–orbit coupling, since the ground state and the further runs with it and without it don't all have the same net moment, which may or may not be the coupling's doing.", "The moments vanish in a run with spin–orbit coupling, so the magnetic order that is given may exist only without it."]}}